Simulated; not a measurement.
{"material": "amorphous Ta₆₉Al₂₆Ga₅ oxide", "nominal_atomic_percent": {"Al": 8.15, "Ga": 1.57, "O": 68.65, "Ta": 21.63}, "how_its_cells_were_made": "The learned potential PET-MAD-S 1.6 cooled 6 melts of about 102 atoms (starting temperature 4100 to 4500 K) at 89 to 98 K/ps, with its pressure corrected to DFT's, to 45% of their starting temperature, and then to 300 K in a few ps. VASP, in r²SCAN+rVV10 without spin, then relaxed each glass's atoms and volume at 0 K. Springs kept the hot anions from pairing. So fast a quench leaves more disorder than a real glass has, and the composition may really crystallise or unmix.", "cells": 6, "density": {"method": "The volume that VASP's r²SCAN+rVV10 gave after the learned potential's quench.", "known_error": "It was 4% from the measured density (root mean square) in 45 oxide glasses and dense films.", "g_per_cm3": 6.59}, "thermal_conductivity": {"method": "Calculated by the harmonic theory of Allen and Feldman, in r²SCAN+rVV10 without spin, by our plane-wave PAW DFT code. That relaxed each cell's atoms again at its volume, to 0.003 eV/Å, and found its force constants by perturbation theory, at 500 eV and Γ. They were interpolated to 4×4×4 wavevectors, with the long-ranged forces of the Born charges. A mode's diffusivity sums its couplings to the others by the heat flux, and we gave that sum's delta function a Gaussian's standard deviation of 1.1 to 1.2 meV, which is four spacings of the lower half of the modes. The modes have Bose–Einstein statistics, and the structure is frozen at every temperature. Anharmonicity, the long free paths of sound waves, any electrons' heat and a film's interfaces are left out.", "known_error": "It usually reads low, and it failed its check on films. For about 55 bulk oxide glasses at room temperature, it gave a median 0.8 of the measured value, and 0.65 to 1.1 for eight in ten. About a quarter of those were measured as diffusivities, which we multiplied by our own heat capacities. For 19 oxide and nitride films the median was 0.8 too, but that range was 0.5 to 1.6, and it predicted the changes between one laboratory's films no better than assuming none. In–Zn and In–Ga–Zn oxides read 0.45 to 0.75, and no oxide of Hf or Zr could be checked. Other temperatures are nearly unchecked, and the cold values can be much lower still, as Si₃N₄'s was at 100 K.", "numerical_tests": "In tests on three to fourteen oxide cells each, other k-points, a higher cutoff or HSE06 moved the value at 300 K by under 2%. Twice the atoms moved Al₂O₃'s by 2%, and SiO₂'s by −1 ± 8%. VASP's force constants, with our own sum, agreed within 3% in two cells.", "cautions": ["Some of these results are doubtful; see the notes after them."], "at_300_k_w_per_m_k": 0.683, "its_standard_error_over_the_cells": 0.02, "by_cell_at_300_k_w_per_m_k": {"1": 0.712, "2": 0.63, "3": 0.743, "4": 0.606, "5": 0.722, "6": 0.684}, "thermal_diffusivity_at_300_k_mm2_per_s": 0.309, "by_temperature_w_per_m_k": {"100 K": 0.349, "150 K": 0.473, "200 K": 0.564, "250 K": 0.632, "300 K": 0.683, "400 K": 0.751, "500 K": 0.793, "600 K": 0.818}, "notes_on_the_results": {"cautions": ["In cell 6, some interpolated modes away from Γ are imaginary, and are left out."]}}, "minimum_thermal_conductivity": {"method": "Cahill and Pohl's formula, for comparison, with the speeds of sound from Voigt's averages of VASP's r²SCAN+rVV10 elastic constants. For those a learned potential proposed how the ions follow a strain.", "known_error": "For about 75 oxides and nitrides, the value at 300 K was a median 1.0 times the measured one, and 0.7 to 1.6 for eight in ten. Such cells' Young's moduli average about a fifth under the measured ones, so the speeds are probably a tenth low.", "longitudinal_and_transverse_speeds_km_per_s": [4.41, 2.41], "at_300_k_w_per_m_k": 0.83, "at_high_temperature_w_per_m_k": 0.91}, "thermodynamics": {"method": "Our harmonic sums over the same r²SCAN+rVV10 modes of our DFT code, at constant volume.", "known_error": "They weren't checked against measurements. They leave out anharmonicity, expansion, the glass transition and the configurational entropy.", "heat_capacity_j_per_g_k": {"100 K": 0.138, "150 K": 0.206, "200 K": 0.261, "250 K": 0.303, "300 K": 0.335, "400 K": 0.379, "500 K": 0.405, "600 K": 0.422}, "vibrational_entropy_at_300_k_j_per_k_and_mole_of_atoms": 18.9, "zero_point_energy_mev_per_atom": 76.0}, "vibrations": {"method": "Our sums over the same harmonic r²SCAN+rVV10 modes and Allen–Feldman diffusivities of our DFT code, with the cells pooled. A participation ratio is 1 where all atoms share a mode's energy equally.", "known_error": "They weren't checked against measurements. In four cells of various glasses, VASP's wavenumbers agreed within about 5 cm⁻¹ (root mean square). So small a cell describes the lowest band poorly, and overstates a localised mode's participation ratio.", "columns": ["per cent of the modes", "their mean diffusivity in mm²/s", "per cent of the conductivity at 300 K", "their mean participation ratio at Γ", "per cent of the infrared intensity at Γ, by the Born charges of every cell"], "by_wavenumber_per_cm": {"0 to 100": [9.7, 0.533, 23.1, 0.23, 0.5], "100 to 200": [16.2, 0.337, 23.6, 0.34, 3.2], "200 to 300": [16.0, 0.308, 19.8, 0.4, 9.1], "300 to 400": [13.6, 0.278, 13.7, 0.36, 12.3], "400 to 500": [11.1, 0.182, 6.4, 0.26, 10.0], "500 to 600": [9.0, 0.164, 3.9, 0.2, 16.7], "600 to 700": [7.7, 0.222, 3.7, 0.18, 22.7], "700 to 800": [6.2, 0.256, 2.7, 0.2, 13.3], "800 to 900": [4.7, 0.334, 2.0, 0.19, 7.1], "900 to 1000": [4.4, 0.225, 1.0, 0.14, 3.6], "1000 to 1100": [1.3, 0.092, 0.1, 0.06, 1.4], "1100 to 1200": [0.1, 0.04, 0.0, 0.02, 0.1]}}, "dielectric_response": {"method": "Perturbation theory in r²SCAN+rVV10 by our DFT code, on a shifted 2×2×2 mesh, with the ions' part from the harmonic modes at Γ. One soft mode can dominate that part in a cell, so these are medians over every cell.", "known_error": "These weren't themselves checked against measurements. In 356 oxide cells both constants were a median 2% above those of a method in VASP, whose static constant erred by about 25% against measured oxides. That one was 1.6 to 1.8 times too high for five of nine films with much La or Zr, and only 0.4 to 0.6 of the four highest measured constants, those of Nb₂O₅, SrTa₂O₆, LaLuO₃ and a bismuth borate.", "electronic_dielectric_constant": 3.91, "static_dielectric_constant": 15.8, "mean_born_charges_e": {"Al": 3.2, "Ga": 3.31, "O": -2.29, "Ta": 5.85}}, "run_times": ["r²SCAN+rVV10 relaxation, perturbation theory with a field and Allen–Feldman sums in our DFT code, 6 runs (102 atoms): 583 to 670 s each on 16 vCPUs (AMD EPYC)."]}